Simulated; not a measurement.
{"formula": "SrPtAg", "space_group": "P2_1/c", "property": "relaxed structure and formation energy", "method": {"name": "r²SCAN", "program": "our DFT code", "known_error": "On alloys and other crystals with few anions or none in our tests, it missed measured formation enthalpies by 0.05 eV per atom and volumes by 1.5% on average. Its competing phases and elements may have used any of our builds. Put on one zero, their energies agreed within 0.13 meV per atom in nine of ten, but about one magnetic run in fifty ended in another state."}, "notes": ["A learned potential took the relaxation's first steps, and DFT finished it. No distortion of lower symmetry was looked for, except any that an order of spins or orbitals brings, so the crystal may be unstable against one.", "The values with spin–orbit coupling rest on a further run, with no atom moved. All the others leave it out. In our tests on six compounds, our DFT code and VASP differed by 0.01 eV per atom on average in the coupling's effect on the formation energy.", "The hull is built from a list of measured and predicted phases of these elements, in the same method. Most of those were relaxed by a learned potential and then loosely by DFT, which in a few left the potential's cell as it was.", "In our tests the cohesive energies of 22 transition metals missed by 0.4 eV per atom on average, and a compound carries its elements' errors in proportion.", "The states at the Fermi level are averaged over about 0.1 eV.", "The formation energy is relative to fcc Sr (ferromagnetic in r²SCAN, unlike the real metal; the moments lower that metal by about 8 meV per Sr atom), fcc Pt and fcc Ag.", "Our list of phases has no other structure of this formula, so none was compared."], "structure": {"cell": {"a": 6.638, "b": 5.711, "c": 8.031, "beta": 111.43}, "sites": [["Sr", "4e", 0.1884, 0.1101, 0.3765], ["Pt", "4e", 0.1801, 0.616, 0.5311], ["Ag", "4e", 0.4204, 0.5968, 0.3062]], "relaxed_in": "r²SCAN", "before_relaxation": {"source": "a calculated one from the Alexandria database", "space_group": "P2_1/c", "cell": {"a": 6.696, "b": 5.759, "c": 8.093, "beta": 111.29}, "sites": [["Sr", "4e", 0.1877, 0.1108, 0.3762], ["Pt", "4e", 0.1788, 0.616, 0.5295], ["Ag", "4e", 0.421, 0.5969, 0.3048]]}}, "values": {"formation_energy_eV_per_atom": -0.571, "energy_above_hull_meV_per_atom": 62, "cohesive_energy_eV_per_atom": 4.02, "band_gap_eV": 0.0, "states_at_fermi_level_per_eV_per_atom": 0.25, "unenhanced_sommerfeld_coefficient_mJ_per_K2_per_mol_of_atoms": 0.6, "density_g_per_cm3": 9.15, "volume_Å3_per_atom": 23.62, "magnetic_order": "none", "formation_energy_with_spin_orbit_eV_per_atom": -0.539, "band_gap_with_spin_orbit_eV": 0.0, "states_at_fermi_level_with_spin_orbit_per_eV_per_atom": 0.26, "dimensions_of_bonding": 3, "is_polar": false, "nearest_neighbours_Å": {"Pt–Pt": 2.62, "Pt–Ag": 2.75, "Sr–Pt": 3.04}, "neighbours": {"Sr": "5 Pt at 3.04 to 3.29 Å, 6 Ag at 3.32 to 3.76 Å and 3 Sr (2 at 3.85 and 1 at 3.92 Å)", "Pt": "1 Pt at 2.62 Å, 3 Ag (1 at 2.75, 1 at 2.77 and 1 at 2.82 Å) and 5 Sr at 3.04 to 3.29 Å", "Ag": "3 Pt (1 at 2.75, 1 at 2.77 and 1 at 2.82 Å), 3 Ag (1 at 3.10 and 2 at 3.28 Å) and 6 Sr at 3.32 to 3.76 Å [distorted anticuboctahedron]"}, "lowest_mixture_of_other_formulas": [{"formula": "Sr2Pt2Ag", "space_group": "Immm", "share_of_atoms": 0.476, "formation_energy_eV_per_atom": -0.748, "structure_is_from": "Alexandria"}, {"formula": "SrAg5", "space_group": "P6/mmm", "share_of_atoms": 0.286, "formation_energy_eV_per_atom": -0.181, "structure_is_from": "the Materials Project"}, {"formula": "Sr2Pt3", "space_group": "Cmce", "share_of_atoms": 0.238, "formation_energy_eV_per_atom": -0.945, "structure_is_from": "OQMD"}], "energy_above_that_mixture_meV_per_atom": 62}, "notes_on_the_results": {"notes": ["No lower state came from starting with parallel spins.", "Its electrons could fill whole bands, but these overlap the next by at least 1.12 eV."]}, "run_times": {"relaxation_and_ground_state": ["The learned potential PET-MAD, first guess at the structure, which DFT may not use (12 atoms): 13 s on 4 vCPUs (Intel Xeon).", "Our DFT code, r²SCAN single point, 2 runs (12 atoms): 27 s (120 k-points, light settings) and 31 s (36 k-points, spin-polarised) on 4 vCPUs (Intel Xeon).", "Our DFT code, r²SCAN single point, 3 runs (12 atoms): from 8 s to 24 s (both of those: 120 k-points, spin-polarised, light settings) on 16 vCPUs, summing to 51 s.", "Our DFT code, r²SCAN relaxation (12 atoms, 144 k-points, 5 steps): 25 s on 16 vCPUs (Intel Xeon).", "Our DFT code, r²SCAN single point with band energies (12 atoms, 160 k-points, bands at 256 k-points): 20 s on 16 vCPUs (AMD EPYC).", "Our DFT code, r²SCAN single point with density of states (12 atoms, 72 k-points, 576-point k-mesh for the density of states): 14 s on 16 vCPUs (Intel Xeon).", "Our DFT code, r²SCAN+SOC single point with density of states (12 atoms, 72 k-points, 576-point k-mesh for the density of states): 65 s on 16 vCPUs (AMD EPYC).", "Together these used 51 vCPU-minutes."]}}